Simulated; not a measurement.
{"formula": "PdRhTe", "space_group": "Pnma", "property": "electric field gradients and quadrupole couplings", "method": {"name": "r²SCAN", "program": "our DFT code", "known_error": "In our tests on 74 crystals, 83 quadrupole couplings of various elements lay typically 10% from the measured ones, and within 25% four times in five, though small ones can be far off."}, "notes": ["The gradients are for atoms at rest. Vzz is the tensor's principal value of largest size. A coupling is the size of eQVzz/h, for the isotope's tabulated quadrupole moment Q (Stone, IAEA, INDC(NDS)-0833, 2021).", "Spin–orbit coupling is left out, which can move the gradients at and beside Te. In our tests it moved some heavy elements' by next to nothing, and Bi's in Bi₂Se₃ by over half.", "The gradient at Pd is what is left of large parts that cancel. In our repeats of gradients over 0.3 × 10²¹ V/m² that passed our other checks, our DFT code's and VASP's sizes differed by over a quarter at 3 of 36 sites of Pd and 12 of 55 of Pt."], "caution": "Some of these results are doubtful; see the notes after them.", "structure": {"cell": {"a": 8.92, "b": 3.934, "c": 6.236}, "sites": [["Pd", "4c", 0.0717, 0.25, 0.153], ["Rh", "4c", 0.3796, 0.25, 0.9831], ["Te", "4c", 0.1443, 0.25, 0.743]], "relaxed_in": "r²SCAN", "starting_structure": "a calculated one from the Alexandria database"}, "values": {"sites": {"Pd": {"Vzz_1e21_V_per_m2": 1.22, "asymmetry": 0.9, "Vzz_axis": "along b", "isotope": "105Pd", "quadrupole_coupling_size_MHz": 19.5, "highest_NQR_line_MHz": 5.23}, "Rh": {"Vzz_1e21_V_per_m2": -2.65, "asymmetry": 0.47}, "Te": {"Vzz_1e21_V_per_m2": -8.36, "asymmetry": 0.61}}}, "ground_state": {"method": "r²SCAN", "program": "our DFT code", "energy_above_hull_meV_per_atom": 20, "magnetic_order": "none"}, "notes_on_the_results": {"notes": ["At Pd, a coarser mesh of k-points changes the gradient by 9%.", "By Löwdin's projections, Pd's d orbitals hold 9.40 electrons, and dxy + dx²−y² − (dxz + dyz)/2 − dz² is −0.05, with z along the axis of Vzz. These counts move charge from anions to cations, so they compare only between sites with like neighbours, and to about 0.03 electron. A positive imbalance makes Vzz more positive, but uneven p orbitals, which aren't counted, often outweigh it.", "At Rh and Te, a coarser mesh of k-points may change the gradient by up to a quarter, or by 0.04 × 10²¹ V/m² where it is small.", "Where the asymmetry is near 1, Vzz's sign and axis say little."]}, "run_times": {"this_property": ["Our DFT code, r²SCAN single point with electric field gradients (12 atoms, 840 k-points): 17 s on 16 vCPUs (AMD EPYC).", "Our DFT code, r²SCAN single point with electric field gradients (12 atoms, 384 k-points): 44 s on 4 vCPUs (Intel Xeon).", "Our DFT code, r²SCAN single point (12 atoms, 384 k-points): 32 s on 4 vCPUs (AMD EPYC).", "Together these used 9.6 vCPU-minutes."]}}